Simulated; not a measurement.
{"formula": "K6MgO4", "space_group": "P6_3mc", "property": "spin–orbit splittings at the band edges", "method": {"name": "r²SCAN with spin–orbit coupling", "program": "dft", "known_error": "In our tests on 11 semiconductors with no atom heavier than tellurium, r²SCAN's split-off energies were typically 5% under the measured ones (in Carrier and Wei, arXiv:cond-mat/0403409), while its gaps are usually too narrow, and its spin splittings have had only one test against measurement (Sakano et al., arXiv:1205.3005)."}, "notes": ["The bands, and so the gap, were made self-consistent with spin–orbit coupling, with no atom moved.", "The remaining notes are on the crystal's structure and ground state.", "The gap in r²SCAN is typically 20 to 30% too narrow, by our tests."], "structure": {"cell": {"a": 8.451, "c": 6.571}, "sites": [["K", "6c", 0.1444, 0.8556, 0], ["K", "6c", 0.4645, 0.5355, 0.322], ["Mg", "2b", "1/3", "2/3", 0.717], ["O", "2b", "1/3", "2/3", 0.0219], ["O", "6c", 0.2016, 0.7984, 0.6172]], "relaxed_in": "r²SCAN", "starting_structure": "a calculated one from the Materials Project"}, "values": {"r²SCAN_gap_without_the_coupling_eV": 2.24, "r²SCAN_gap_with_the_coupling_eV": 2.24, "valence_top_at": "Γ", "conduction_bottom_at": "Γ", "valence_spin_splitting_meV": 0, "valence_spin_splitting_coefficient_α_eV_Å": "under 0.05", "conduction_spin_splitting_meV": 0, "conduction_spin_splitting_coefficient_α_eV_Å": "under 0.05"}, "ground_state": {"method": "r²SCAN", "program": "dft", "energy_above_hull_meV_per_atom": 0, "magnetic_order": "none"}, "notes_on_the_results": {"notes": ["Without the coupling, neither edge is a threefold level that lies clear of the other bands, so no split-off energy is given.", "Spins at the valence edge: the band's two branches lie within 1 meV of each other. Near Γ they have no splitting that is linear in k, or one with a coefficient under 0.05 eV Å. The fit gives about 0.020, which is too small to be resolved here.", "Spins at the conduction edge: the band's two branches lie within 1 meV of each other. Near Γ they have no splitting that is linear in k, or one with a coefficient under 0.05 eV Å."]}, "run_times": {"this_property": ["r²SCAN+SOC single point with band energies (22 atoms, 36 k-points, with a search for the band edges over many further k-points): 82 s on 16 vCPUs (AMD EPYC)."]}}